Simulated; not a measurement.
{"formula": "CaCu8Zn3", "space_group": "P3m1", "property": "electric field gradients and quadrupole couplings", "method": {"name": "r²SCAN", "program": "dft", "known_error": "In our tests on 74 crystals, 83 quadrupole couplings of various elements lay typically 10% from the measured ones, and within 25% four times in five, though small ones can be far off."}, "notes": ["The gradients are for atoms at rest. Vzz is the tensor's principal value of largest size. A coupling is the size of eQVzz/h, for the isotope's tabulated quadrupole moment Q (Stone, IAEA, INDC(NDS)-0833, 2021). A site's number counts its element's sites in the structure's order."], "caution": "Some of these results are doubtful; see the notes after them.", "structure": {"cell": {"a": 4.867, "c": 8.047}, "sites": [["Ca", "1a", 0, 0, 0], ["Cu", "1b", "1/3", "2/3", 0.064], ["Cu", "1b", "1/3", "2/3", 0.5658], ["Cu", "3d", 0.1655, 0.8345, 0.3222], ["Cu", "3d", 0.503, 0.497, 0.802], ["Zn", "1a", 0, 0, 0.6041], ["Zn", "1c", "2/3", "1/3", 0.1776], ["Zn", "1c", "2/3", "1/3", 0.5134]], "relaxed_in": "r²SCAN", "starting_structure": "a calculated one from the Alexandria database"}, "values": {"sites": {"Ca": {"Vzz_1e21_V_per_m2": -1.32, "asymmetry": 0.0, "isotope": "43Ca", "quadrupole_coupling_size_MHz": 1.3, "highest_NQR_line_MHz": 0.278}, "Cu1": {"Vzz_1e21_V_per_m2": -6.38, "asymmetry": 0.0, "Vzz_axis": "along c", "isotope": "63Cu", "quadrupole_coupling_size_MHz": 33.9, "highest_NQR_line_MHz": 17.0}, "Cu2": {"Vzz_1e21_V_per_m2": -5.12, "asymmetry": 0.0, "Vzz_axis": "along c", "isotope": "63Cu", "quadrupole_coupling_size_MHz": 27.2, "highest_NQR_line_MHz": 13.6}, "Cu3": {"Vzz_1e21_V_per_m2": -4.98, "asymmetry": 0.05, "Vzz_axis": "at right angles to c", "isotope": "63Cu", "quadrupole_coupling_size_MHz": 26.5, "highest_NQR_line_MHz": 13.3}, "Cu4": {"Vzz_1e21_V_per_m2": -5.86, "asymmetry": 0.3, "Vzz_axis": "at right angles to c", "isotope": "63Cu", "quadrupole_coupling_size_MHz": 31.2, "highest_NQR_line_MHz": 15.8}, "Zn1": {"Vzz_1e21_V_per_m2": -2.3, "asymmetry": 0.0, "isotope": "67Zn", "quadrupole_coupling_size_MHz": 6.77, "highest_NQR_line_MHz": 2.03}, "Zn2": {"Vzz_1e21_V_per_m2": 1.58, "asymmetry": 0.0, "isotope": "67Zn", "quadrupole_coupling_size_MHz": 4.67, "highest_NQR_line_MHz": 1.4}, "Zn3": {"Vzz_1e21_V_per_m2": -1.89, "asymmetry": 0.0, "isotope": "67Zn", "quadrupole_coupling_size_MHz": 5.57, "highest_NQR_line_MHz": 1.67}}}, "ground_state": {"method": "r²SCAN", "program": "dft", "energy_above_hull_meV_per_atom": 107, "magnetic_order": "none"}, "notes_on_the_results": {"notes": ["At Cu3, a coarser mesh of k-points changes the gradient by 5%.", "By Löwdin's projections, Cu1's d orbitals hold 9.79 electrons, and dxy + dx²−y² − (dxz + dyz)/2 − dz² is +0.02, with z along the axis of Vzz; Cu2's d orbitals hold 9.83 electrons, and dxy + dx²−y² − (dxz + dyz)/2 − dz² is +0.01, with z along the axis of Vzz; Cu4's d orbitals hold 9.79 electrons, and dxy + dx²−y² − (dxz + dyz)/2 − dz² is +0.02, with z along the axis of Vzz. These counts move charge from anions to cations, so they compare only between sites with like neighbours, and to about 0.03 electron. A positive imbalance makes Vzz more positive, but uneven p orbitals, which aren't counted, often outweigh it.", "At Ca, Zn1, Zn2 and Zn3, a coarser mesh of k-points may change the gradient by up to a quarter, or by 0.04 × 10²¹ V/m² where it is small."]}, "run_times": {"this_property": ["r²SCAN single point with electric field gradients (12 atoms, 1,352 k-points): 46 s on 16 vCPUs (Intel Xeon).", "r²SCAN single point with electric field gradients (12 atoms, 600 k-points): 87 s on 4 vCPUs (Intel Xeon).", "r²SCAN single point (12 atoms, 600 k-points): 1.9 min on 4 vCPUs (Intel Xeon).", "Together these used 26 vCPU-minutes."]}}